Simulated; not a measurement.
{"material": "amorphous Zn₄₈In₃₉Sn₁₃ oxide", "family": "amorphous oxide semiconductors", "design": {"base": "Zn", "second": "Sn", "second_percent": 13, "third": "In", "third_percent": 39, "fourth": null, "fourth_percent": 0}, "nominal_atomic_percent": {"In": 16.77, "O": 56.99, "Sn": 5.59, "Zn": 20.65}, "method": "The learned potential PET-MAD-S 1.6 cooled 6 melts of about 100 atoms (starting temperature 2800 to 3100 K) at 61 to 68 K/ps, with its pressure corrected to DFT's, to 45% of their starting temperature, and then to 300 K in a few ps. r²SCAN+rVV10 then relaxed each glass's atoms and volume at 0 K. Springs kept the hot anions from pairing. So fast a quench leaves more disorder than a real glass has, and the composition may really crystallise or unmix. VASP then calculated the cells in r²SCAN+rVV10 at one k-point, without spin. A cell counts as relaxed if no force is over 0.15 eV/Å. A learned potential proposes how the ions follow a strain or a field, and directions in which it slides are pinned. That can leave one cell's modulus a fifth too high. The moduli are Voigt's averages, an upper bound. Neighbours are counted within 1.32 times the cation's usual distance to its three nearest anions, and their means are over the cations. The mean bond length averages each kind of bond's median. The formation energy is from the elements' crystals and molecules, whose runs had their own cutoff and k-meshes, with no correction. The electrons' responses are plain r²SCAN's. ε∞ is from our DFT code, by perturbation theory on a 3×3×3 mesh, with the cells as VASP had relaxed them. The ions' part of κ is VASP's, with Born charges from a finite field at one k-point. The spectrum is VASP's, of independent electrons on a 3×3×3 mesh, with the empty bands raised by HSE06's shift. Tauc's line is fitted where α is 30,000 to 200,000 per cm, and no gap is given where it ends well below the cells' lowest transitions. The index is at 633 nm, from our DFT code's ε∞, with that spectrum's dispersion.", "check_against_measurements": {"summary": "Against measurements on dense films and bulk glasses of oxides and oxynitrides, this method's mean error, and its root-mean-square error in a change, were: density 1% low and 5% (45 cases); Young's modulus 18% low and 21% (29 cases); index 1% high and 3% (34 cases); dielectric constant κ 3% low and 37% (76 cases); Tauc gap 13% low and 23% (31 cases, and 1 with no value). Over amorphous materials of all sorts, they were 1% high and 2% for 50 bond lengths, and 1% high and 13% for 53 coordination numbers. No formation energy or thermal conductivity was compared. Those cases had ε∞ from VASP's finite field at one k-point, so the index and κ with our DFT code's ε∞ haven't been compared with measurements.", "properties": {"density": {"bar": "met", "least_change_taken_as_resolved": "12%"}, "Young's modulus": {"bar": "missed, with an error in a change of 21% (23% among films), against a bar of 11% and 64% for predicting no change", "least_change_taken_as_resolved": "26%"}, "refractive index": {"bar": "missed, with an error in a change of 4.1% among films, against a bar of 3.5% and 19% for predicting no change", "least_change_taken_as_resolved": "7%"}, "dielectric constant κ": {"bar": "missed, with an error in a change of 37% (45% among films), against a bar of 15% and 90% for predicting no change", "least_change_taken_as_resolved": "57%"}, "mean bond length": {"bar": "missed, with an error in a change of 2.7% among films, against a bar of 2% and 22% for predicting no change", "least_change_taken_as_resolved": "4%"}, "mean coordination number": {"bar": "missed, with an error in a change of 13% (15% among films), against a bar of 10% and 69% for predicting no change", "least_change_taken_as_resolved": "17%"}}}, "density_g_per_cm3": {"mean": 6.418, "standard_error": 0.025, "cells": 6}, "youngs_modulus_gpa": {"mean": 109.317, "standard_error": 1.996, "cells": 6}, "refractive_index": {"mean": 2.208, "standard_error": 0.014, "cells": 4}, "static_dielectric_constant": {"mean": 15.29, "standard_error": 0.619, "cells": 4}, "mean_coordination": {"mean": 5.016, "standard_error": 0.03, "cells": 6}, "mean_bond_length_angstrom": {"mean": 2.076, "standard_error": 0.005, "cells": 6}, "formation_energy_ev_per_atom": {"mean": -1.687, "standard_error": 0.006, "cells": 6}, "reuss_lower_bound_on_youngs_modulus_gpa": 101.001, "neighbours": {"In": {"O": {"number": 5.63, "median_distance_angstrom": 2.159}}, "O": {"In": {"number": 1.646, "median_distance_angstrom": 2.159}, "Sn": {"number": 0.573, "median_distance_angstrom": 2.066}, "Zn": {"number": 1.564, "median_distance_angstrom": 1.991}}, "Sn": {"O": {"number": 5.765, "median_distance_angstrom": 2.066}}, "Zn": {"O": {"number": 4.315, "median_distance_angstrom": 1.991}}}, "notes_on_the_results": {"remarks": ["HSE06's highest filled and lowest empty levels at Γ, which may be a defect's, lie 2.10, 1.94, 2.21, 2.05 eV apart in the cells. It puts the six levels on each side of the gap 1.17 eV further apart, on average, than r²SCAN does.", "No Tauc gap is given, since the fitted line ends below the cells' lowest transitions.", "The cells' own indices are 2.190, 2.238, 2.181, 2.224, and those cells' mean density is 6.433 g/cm³.", "These cells' mean spectrum absorbs at the index's wavelength (α is about 1,000 cm⁻¹), so that figure is the real part."]}, "run_times": ["r²SCAN response to a field in our DFT code, 4 runs (98 to 102 atoms): 28 to 35 s each on one H100."]}